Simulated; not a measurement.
{"formula": "Cs2ZnGe3Te8", "space_group": "P2_12_12_1", "property": "the gap, split-off energies, and Rashba and valley splittings of an insulator", "method": {"name": "a study of the band edges with spin–orbit coupling, starting from the crystal as relaxed in r²SCAN+rVV10", "program": "dft", "settings": {"functional": "r2SCAN"}, "run_in": "r²SCAN with spin–orbit coupling", "as_run": ["The DFT code calculated the crystal again in r²SCAN with spin–orbit coupling, self-consistently and with no atom moved."], "in_general": "The DFT code finds the band edges self-consistently with spin–orbit coupling, on the ground state's structure. A Rashba or other linear coefficient is half the slope at which the spins' branches part, from where time reversal joins them. In r²SCAN, split-off energies lie typically 5% under the measurements in Carrier and Wei (arXiv:cond-mat/0403409). One giant Rashba splitting matches Sakano's photoemission (arXiv:1205.3005). The gaps are too narrow. The DFT code gives the levels and spins. Our own scripts take their differences and slopes, and take the crystal field out of a split-off energy by Hopfield's model."}, "notes": ["The DFT code calculated the crystal again in r²SCAN with spin–orbit coupling, self-consistently and with no atom moved."], "values": {"band_gap_with_spin–orbit_coupling_in_r²SCAN_in_eV": 0.67, "split-off_energy_of_the_valence_edge_in_r²SCAN_in_eV": null, "spin_splitting_at_the_valence_edge_in_r²SCAN_in_meV": 14, "linear_coefficient_of_the_valence_edge's_spin_splitting_in_r²SCAN_in_eV_Å": null, "share_of_Rashba's_pattern_in_the_valence_edge's_spins_in_r²SCAN_in_%": null, "share_of_the_valence_edge's_spins_on_one_axis_in_r²SCAN_in_%": null, "overall_share_of_the_valence_edge's_spins_on_one_axis_in_r²SCAN_in_%": null, "split-off_energy_of_the_conduction_edge_in_r²SCAN_in_eV": null, "spin_splitting_at_the_conduction_edge_in_r²SCAN_in_meV": 1, "linear_coefficient_of_the_conduction_edge's_spin_splitting_in_r²SCAN_in_eV_Å": null, "share_of_Rashba's_pattern_in_the_conduction_edge's_spins_in_r²SCAN_in_%": null, "share_of_the_conduction_edge's_spins_on_one_axis_in_r²SCAN_in_%": null, "overall_share_of_the_conduction_edge's_spins_on_one_axis_in_r²SCAN_in_%": null, "valley_splitting_of_the_valence_edge_in_r²SCAN_in_meV": 0}, "structure": {"cell": {"a": 8.167, "b": 13.139, "c": 18.851}, "sites": [["Cs", "4a", 0.2468, 0.1125, 0.4496], ["Cs", "4a", 0.2441, 0.8185, 0.3498], ["Zn", "4a", 0.0108, 0.0013, 0.1546], ["Ge", "4a", 0.0025, 0.5132, 0.8475], ["Ge", "4a", 0.2345, 0.5695, 0.5183], ["Ge", "4a", 0.2429, 0.5585, 0.1755], ["Te", "4a", 0.0082, 0.8827, 0.5462], ["Te", "4a", 0.0128, 0.8873, 0.7615], ["Te", "4a", 0.021, 0.1212, 0.2679], ["Te", "4a", 0.0307, 0.1238, 0.0428], ["Te", "4a", 0.238, 0.3732, 0.5445], ["Te", "4a", 0.2403, 0.3745, 0.3427], ["Te", "4a", 0.2454, 0.1335, 0.6527], ["Te", "4a", 0.2489, 0.3625, 0.1494]], "relaxed_in": "r²SCAN+rVV10", "starting_structure": "a measured one from the Crystallography Open Database"}, "notes_on_the_results": {"notes": ["Band gap with the coupling: 0.67 eV, indirect, from a point near k = (0.04, 0, 0.25) to a point near k = (0, 0.38, 0), against 0.74 eV without it. At the conduction edge's k-point the direct gap is only 19 meV wider. Here k is in the reciprocal axes of the conventional cell.", "Without the coupling, neither edge is a threefold level that lies clear of the other bands, so no split-off energy is given.", "Spins at the valence edge: the band's two branches lie 14 meV apart. The edge lies 0.089 Å⁻¹ from Γ, where time reversal makes them meet, and 7.4 meV higher than the band there. Near Γ they part by 2αk, with α of 0.24 eV Å along [1 0 0], 0.05 along [0 0 1], and next to nothing at right angles to both. But the edge lies in a direction in which they part far less, so it has been moved by something else, and no linear coefficient describes it.", "Spins at the conduction edge: the band's two branches lie within 1 meV of each other. The edge lies 0.060 Å⁻¹ from the zone-boundary point k = (0, 0.5, 0), where time reversal makes them meet, and 16 meV lower than the band there. That is more than the splitting, so the edge has been moved by something else, and no linear coefficient describes it."]}, "run_times": {"this_calculation": ["r²SCAN single point, 2 runs (56 atoms): 28 s (6 k-points) and 3.1 min (24 k-points) on 16 vCPUs.", "r²SCAN single point with band energies, 2 runs (56 atoms, 12 k-points): 88 s (bands at 16 k-points) and 2.6 min (bands at 40 k-points) on 16 vCPUs (AMD EPYC).", "r²SCAN+SOC single point with band energies (56 atoms, 8 k-points, with a search for the band edges over many further k-points): 27 min on 16 vCPUs (AMD EPYC).", "Together these used 9.2 vCPU-hours."]}}